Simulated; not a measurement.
{"formula": "Ba5PtAs2O", "space_group": "Cmc2_1", "property": "orbital make-up of the electronic states", "method": {"name": "r²SCAN+rVV10, with Löwdin's projections of the states", "program": "our DFT code", "known_error": "In our tests on 61 crystals, our DFT code and VASP agreed within 0.05 eV on a centre and 1 point on a share nine times in ten, but another choice of orbitals often changes a share by 10 to 60% of itself, and typically moves a centre by 0.1 eV, or by 0.3 for an early metal's d and 0.7 for a metal's p."}, "notes": ["Our DFT code projects the states on free atoms' orbitals, made orthogonal by Löwdin's method, and our own script averages over energy, so counts and shares are approximate.", "A shell's centre is the mean energy of the middle 80% of its filled states, over all its element's atoms, and its marks are the means around their 10% and 90% points. Its count includes its share of the bonds, so a formally empty shell has one too.", "What a shell has below the lowest energy that is counted, as in the 2s bands of N, O and F, is left out, so its count can be short.", "Energies are from the valence-band top, and states are counted down to −12 eV, or −17 for Ba 5p and As 4s. A shell may have gaps between its marks, so its centre is a mean and needn't be a level. Weight in a distant band can pull a mark far out, and the centre too.", "The shares of the highest filled and the lowest empty state are means over any states that are degenerate with them. Those within 0.3 eV can differ, since a flatter band nearby can outweigh that state.", "The rest of the states lies in shells that aren't named, such as most elements' outer s, or in no orbital, as between the atoms. Most metals' empty p shells aren't projected on, so their neighbours' counts and shares take in part of that weight.", "The empty d shell of Ba is projected on for the shares, and not for the counts.", "The d shell of Ba is wide enough to take in part of the neighbours' states, so its weight in the filled states can be too high.", "These states are calculated without spin–orbit coupling, which would split Ba 5p and Pt 5d."], "caution": "The crystal's structure or ground state is in some doubt; see the notes after the results.", "structure": {"cell": {"a": 4.739, "b": 18.629, "c": 13.113}, "sites": [["Ba", "4a", 0, 0.0175, 0], ["Ba", "4a", 0, 0.1491, 0.2494], ["Ba", "4a", 0, 0.1649, 0.613], ["Ba", "4a", 0, 0.2158, 0.9266], ["Ba", "4a", 0, 0.4814, 0.2399], ["Pt", "4a", 0, 0.3128, 0.2735], ["As", "4a", 0, 0.3596, 0.569], ["As", "4a", 0, 0.3926, 0.9347], ["O", "4a", 0, 0.0278, 0.6741]], "relaxed_in": "r²SCAN+rVV10", "starting_structure": "a calculated one from the Alexandria database"}, "values": {"filled_shells": {"Ba 5p": {"electrons_per_atom": 5.9, "centre_eV": -13.12, "lower_mark_eV": -13.6, "upper_mark_eV": -12.5}, "Pt 5d": {"electrons_per_atom": 9.6, "centre_eV": -2.22, "lower_mark_eV": -2.5, "upper_mark_eV": -2.0}, "As 4s": {"electrons_per_atom": 1.8, "centre_eV": -8.89, "lower_mark_eV": -9.7, "upper_mark_eV": -8.7}, "As 4p": {"electrons_per_atom": 4.8, "centre_eV": -0.87, "lower_mark_eV": -1.6, "upper_mark_eV": -0.4}, "O 2p": {"electrons_per_atom": 5.2, "centre_eV": -2.81, "lower_mark_eV": -3.2, "upper_mark_eV": -2.3}}, "shares_within_0.3_eV_of_the_valence_band_top_percent": {"As 4p": 74, "Ba 5d": 17, "Pt 5d": 2, "the rest": 7}, "shares_within_0.3_eV_of_the_conduction_band_bottom_percent": {"Ba 5d": 65, "As 4p": 7, "O 2p": 1, "Pt 5d": 1, "As 4s": 1, "the rest": 24}, "shares_of_the_highest_filled_state_percent": {"As 4p": 83, "Ba 5d": 7, "Pt 5d": 2, "the rest": 7}, "shares_of_the_lowest_empty_state_percent": {"Ba 5d": 72, "As 4p": 4, "As 4s": 2, "Pt 5d": 1, "O 2p": 1, "the rest": 20}}, "ground_state": {"method": "r²SCAN+rVV10", "program": "our DFT code", "energy_above_hull_meV_per_atom": 52, "magnetic_order": "none"}, "notes_on_the_results": {"notes": ["The highest energy at which Ba 5p holds most of the states is −11.88 eV, and the next band begins 2.65 eV above that.", "The remaining notes are on the crystal's structure and ground state.", "In our tests on compounds of Rh, Ir, Pd, Pt or Au with oxygen or a halogen, so narrow a gap in r²SCAN+rVV10 was typically 45 to 65% narrower than HSE06's, which may itself be too wide."]}, "run_times": {"this_property": ["Our DFT code, r²SCAN+rVV10 single point with density of states, 2 runs (18 atoms, 108 k-points, 720-point k-mesh for the density of states): 2.7 to 2.8 min each on 16 vCPUs (AMD EPYC).", "Of these, the runs added for the analysis of the shells (methods run: r²SCAN+rVV10) used 43 vCPU-minutes.", "Of these, the runs added for the analysis of the band edges (methods run: r²SCAN+rVV10) used 44 vCPU-minutes.", "A calculation may also rest on runs that weren't added for it."]}}